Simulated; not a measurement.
{"formula": "FePd3Pt4", "space_group": "C2/m", "property": "orbital make-up of the electronic states", "method": {"name": "r²SCAN, with Löwdin's projections of the states", "program": "our DFT code", "known_error": "In our tests on 61 crystals, our DFT code and VASP agreed within 0.05 eV on a centre and 1 point on a share nine times in ten, but another choice of orbitals often changes a share by 10 to 60% of itself, and typically moves a centre by 0.1 eV, or by 0.3 for an early metal's d and 0.7 for a metal's p."}, "notes": ["Our DFT code projects the states on free atoms' orbitals, made orthogonal by Löwdin's method, and our own script averages over energy, so counts and shares are approximate.", "A shell's centre is the mean energy of the middle 80% of its filled states, over all its element's atoms, and its marks are the means around their 10% and 90% points. Its count includes its share of the bonds, so a formally empty shell has one too.", "Energies are from the Fermi level, and states are counted down to −12 eV. A shell may have gaps between its marks, so its centre is a mean and needn't be a level. Weight in a distant band can pull a mark far out, and the centre too.", "Densities of states are of both spins, and are converged to about 5%, except beside narrow peaks and in dips. Those at the Fermi level are averaged over about 0.1 eV, so beside a steep edge they take in its tail.", "The rest of the states lies in shells that aren't named, such as most elements' outer s, or in no orbital, as between the atoms. Most metals' empty p shells aren't projected on, so their neighbours' counts and shares take in part of that weight.", "These states are calculated without spin–orbit coupling, which would split Pt 5d.", "The remaining notes are on the crystal's structure and ground state.", "r²SCAN puts the magnetic metals Cr, Fe and Co too low in energy beside many of their compounds, so one that has been made can seem unstable, most of all where that element is among its competing phases.", "r²SCAN can give a metal moments that are too large, or that the real one lacks, and can choose the wrong order."], "caution": "The crystal's structure or ground state is in some doubt; see the notes after the results.", "values": {"filled_shells": {"Fe 3d": {"electrons_per_atom": 6.4, "centre_eV": -3.87, "lower_mark_eV": -5.8, "upper_mark_eV": -1.2}, "Pd 4d": {"electrons_per_atom": 9.3, "centre_eV": -2.8, "lower_mark_eV": -5.3, "upper_mark_eV": -0.7}, "Pt 5d": {"electrons_per_atom": 9.0, "centre_eV": -3.43, "lower_mark_eV": -5.9, "upper_mark_eV": -0.8}}, "states_at_the_fermi_level_per_eV_per_atom": 0.85, "mean_states_per_eV_per_atom_in_ranges_from_the_fermi_level": {"−1.5 to 0 eV": 1.28, "−0.3 to 0 eV": 1.05, "0 to 0.3 eV": 0.84, "0 to 1.5 eV": 0.68}, "shares_at_the_fermi_level_percent": {"Pt 5d": 48, "Pd 4d": 36, "Fe 3d": 8, "the rest": 9}, "states_at_the_fermi_level_per_eV_per_atom_of_its_element": {"Fe 3d": 0.53, "Pd 4d": 0.8, "Pt 5d": 0.81}}, "structure": {"cell": {"a": 18.11, "b": 2.761, "c": 4.776, "beta": 95.12}, "sites": [["Fe", "2a", 0, 0, 0], ["Pd", "2d", 0, 0.5, 0.5], ["Pd", "4i", 0.2508, 0, 0.7512], ["Pt", "4i", 0.1226, 0, 0.3725], ["Pt", "4i", 0.3799, 0, 0.1231]], "relaxed_in": "r²SCAN", "starting_structure": "a calculated one from the Alexandria database"}, "ground_state": {"method": "r²SCAN", "program": "our DFT code", "energy_above_hull_meV_per_atom": 27, "magnetic_order": "ferromagnetic"}, "notes_on_the_results": {"notes": ["Within 1.5 eV of the Fermi level the density of states, per eV and atom and averaged over about 0.1 eV, is highest (1.46) at −1.25 eV. Within 1.5 eV of the Fermi level it is lowest (0.39) at the upper end of that range.", "The remaining notes are on the crystal's structure and ground state.", "Another structure of this formula, one from Alexandria in space group I4/mmm, lies 24 meV per atom below the crystal."]}, "run_times": {"this_property": ["Our DFT code, r²SCAN single point with density of states (8 atoms, 1,352 k-points, 8,064-point k-mesh for the density of states, spin-polarised): 3.7 min on 16 vCPUs (Intel Xeon)."]}}